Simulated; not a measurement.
{"formula": "BaCaLa2Co", "space_group": "P4/mmm", "property": "altermagnetism and spin splitting", "method": {"name": "r²SCAN", "program": "dft", "known_error": "Its classing of a given order agreed with a second analysis for all 137 antiferromagnets in our tests, so it is as sure as the calculated order and structure."}, "notes": ["In the calculated order, spins are opposed in all of the Co–Co pairs at 5.52 Å and in none at 6.02 Å. The real crystal's pattern can be another.", "The remaining notes are on the crystal's structure and ground state.", "r²SCAN puts the magnetic metals Cr, Fe and Co too low in energy beside many of their compounds, so one that has been made can seem unstable, most of all where that element is among its competing phases."], "caution": "The crystal's structure or ground state is in some doubt; see the notes after the results.", "values": {"is_altermagnet": false, "largest_spin_moment_within_a_sphere_μB": 0.8}, "structure": {"cell": {"a": 5.521, "c": 6.019}, "sites": [["Ba", "1a", 0, 0, 0], ["Ca", "1c", 0.5, 0.5, 0], ["La", "2e", 0, 0.5, 0.5], ["Co", "1d", 0.5, 0.5, 0.5]], "relaxed_in": "r²SCAN", "starting_structure": "a calculated one from the Alexandria database"}, "ground_state": {"method": "r²SCAN", "program": "dft", "energy_above_hull_meV_per_atom": 110, "magnetic_order": "antiferromagnetic", "kind_of_order_is_decided_in_this_method": false}, "notes_on_the_results": {"notes": ["It isn't an altermagnet, since a translation takes one spin's atoms to the other's, which makes the two spins' bands the same at every k-point. None of the orders that were searched is one.", "The remaining notes are on the crystal's structure and ground state.", "The magnetic order is undecided, since the lowest states are too close to rank with confidence. Only some starts reach its moments, and DFT often gives such a metal moments that the real one lacks, so this one's may not be real."]}}